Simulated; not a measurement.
{"formula": "Ba3LaS4", "space_group": "P2/c", "property": "orbital make-up of the electronic states", "method": {"name": "r²SCAN+rVV10, with Löwdin's projections of the states", "program": "our DFT code", "known_error": "In our tests on 61 crystals, our DFT code and VASP agreed within 0.05 eV on a centre and 1 point on a share nine times in ten, but another choice of orbitals often changes a share by 10 to 60% of itself, and typically moves a centre by 0.1 eV, or by 0.3 for an early metal's d and 0.7 for a metal's p."}, "notes": ["Our DFT code projects the states on free atoms' orbitals, made orthogonal by Löwdin's method, and our own script averages over energy, so counts and shares are approximate.", "A shell's centre is the mean energy of the middle 80% of its filled states, over all its element's atoms, and its marks are the means around their 10% and 90% points. Its count includes its share of the bonds, so a formally empty shell has one too.", "Energies are from the Fermi level, and states are counted down to −12 eV, or −17 for Ba 5p, La 5d and S 3p. A shell may have gaps between its marks, so its centre is a mean and needn't be a level. Weight in a distant band can pull a mark far out, and the centre too.", "Densities of states are of both spins, and are converged to about 5%, except beside narrow peaks and in dips. Those at the Fermi level are averaged over about 0.1 eV, so beside a steep edge they take in its tail.", "The rest of the states lies in shells that aren't named, such as most elements' outer s, or in no orbital, as between the atoms. Most metals' empty p shells aren't projected on, so their neighbours' counts and shares take in part of that weight.", "The empty d shell of Ba is projected on for the shares, and not for the counts.", "The d shells of Ba and La are wide enough to take in part of the neighbours' states, so their weight in the filled states and at the Fermi level can be too high.", "The f shell of La is empty in the free atom, so its count is mixed in from other states, and its weight in the filled states and at the Fermi level depends much on the projection.", "These states are calculated without spin–orbit coupling, which would split Ba 5p."], "values": {"filled_shells": {"Ba 5p": {"electrons_per_atom": 6.0, "centre_eV": -14.22, "lower_mark_eV": -15.0, "upper_mark_eV": -12.9}, "La 5d": {"electrons_per_atom": 2.0, "centre_eV": null, "lower_mark_eV": null, "upper_mark_eV": -0.3}, "La 4f": {"electrons_per_atom": 0.2, "centre_eV": -3.37, "lower_mark_eV": -4.2, "upper_mark_eV": -0.7}, "S 3p": {"electrons_per_atom": 5.2, "centre_eV": -3.93, "lower_mark_eV": -4.7, "upper_mark_eV": -3.3}}, "states_at_the_fermi_level_per_eV_per_atom": 0.3, "mean_states_per_eV_per_atom_in_ranges_from_the_fermi_level": {"−1.5 to 0 eV": 0.083, "−0.3 to 0 eV": 0.25, "0 to 0.3 eV": 0.35, "0 to 1.5 eV": 1.37}, "shares_at_the_fermi_level_percent": {"Ba 5d": 57, "La 5d": 29, "S 3p": 6, "La 4f": 4, "the rest": 4}, "states_at_the_fermi_level_per_eV_per_atom_of_its_element": {"Ba 5d": 0.45, "La 5d": 0.69, "La 4f": 0.1, "S 3p": 0.034}}, "structure": {"cell": {"a": 7.665, "b": 8.827, "c": 7.601, "beta": 109.54}, "sites": [["Ba", "2e", 0, 0.1236, 0.25], ["Ba", "2e", 0, 0.6241, 0.25], ["Ba", "2f", 0.5, 0.376, 0.25], ["La", "2f", 0.5, 0.8767, 0.25], ["S", "4g", 0.2599, 0.361, 0.5128], ["S", "4g", 0.271, 0.1153, 0.9983]], "relaxed_in": "r²SCAN+rVV10", "starting_structure": "a calculated one from the Alexandria database"}, "ground_state": {"method": "r²SCAN+rVV10", "program": "our DFT code", "energy_above_hull_meV_per_atom": 30, "magnetic_order": "none"}, "notes_on_the_results": {"notes": ["Part of La 5d lies far down, among the s bands, which pull its lower mark down to −12.3 eV, and can pull its centre too, which comes out at −4.35 eV, so neither is given as a value.", "Within 1.5 eV of the Fermi level the density of states, per eV and atom and averaged over about 0.1 eV, is highest (4.85) at +1.35 eV. It stays above half of that from +1.23 to +1.48 eV. Unaveraged, it is under 0.002, as in a gap or a very light band, from about −3.08 to −0.73 eV."]}, "run_times": {"this_property": ["Our DFT code, r²SCAN+rVV10 single point with density of states, 2 runs (16 atoms, 100 k-points, 648-point k-mesh for the density of states): 72 to 93 s each on 16 vCPUs (AMD EPYC).", "Of these, the runs added for the analysis of the shells (methods run: r²SCAN+rVV10) used 25 vCPU-minutes.", "Of these, the runs added for the analysis of the Fermi level (methods run: r²SCAN+rVV10) used 19 vCPU-minutes.", "A calculation may also rest on runs that weren't added for it."]}}